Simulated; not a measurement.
{"material": "amorphous SiO₂/largely crystalline HfO₂ with an oxide layer of 50% Tc and 50% Yb", "family": "dipole layers between amorphous silica and largely crystalline hafnia", "design": {"dopant": "Tc", "codopant": "Yb", "share": 50}, "added_cations_1e14_per_cm2": {"Tc": 3.63, "Yb": 3.63}, "method": "Learned potentials made this structure. NEP89 quenched the two films, and PET-MAD relaxed them, and then, with every mass set to 25 u, melted the middle of the stack at 5000 K, held it at 3200 K for 4.5 ps, cooled it to 1400 K in 9 ps and then to 100 K, and relaxed it. r²SCAN in VASP at 420 eV (PAW, Γ point, dipole correction) then relaxed it for up to 12 steps, towards 0.12 eV/Å. Atoms tagged 0 stayed where the potentials put them, and those tagged 2 moved as one body. A threshold shift is the vacuum step of a blank, which is the same stack with a layer of HfO₂, less this stack's. The learned potential is poor for open 4f shells, so it melted Lu in place of Yb, and only the DFT relaxation tells the two apart. There Yb is trivalent, with its 4f electrons held in the core, so their levels are left out of the gap. In trials with Tc alone, no chain of bonds joined the silica to the hafnia in 8 of 11 cells. The shift of such a cell is that of two separate faces with the oxide between them, and not of a bonded gate stack. Our DFT code has no PAW file of Eu, Gd or Yb with 4f in the core, so VASP calculated these cells. The undoped ones are our DFT code's.", "check_against_measurements": "This method missed its check: for six elements, differences between mean shifts were 0.32 V off, where 0.25 was allowed and predicting no change gives 0.44. That supports a large change's direction, and not its size. The other quantities are unchecked. No measured shift was compared for Tc. No measured shift was compared for Yb.", "limits": "There is no silicon channel, gate metal or fixed charge, and the layer was put at the interface by hand. The potentials have no explicit long-range electrostatics. PET-MAD's energies favour large dipoles more than r²SCAN's do, so it probably exaggerates differences between layers. The slab's free faces can set its gap. The melt's height is fixed by an assumed volume for each oxide, which the added thickness mostly repeats.", "note": "This is one small glass. Its step scatters from glass to glass by 0.6 to 1.2 V, depending on the layer, so only the mean of many is a prediction. A state's shares are of its weight inside VASP's PAW spheres, and another division would give other shares.", "zero_of_the_shifts": "The blank only adds HfO₂ to HfO₂, which should shift nothing, yet its vacuum step lies 0.26 ± 0.05 V from that of the stack with no layer, for an unknown cause. So the zero of these shifts is unsure by about that much, and those from the blank were mostly more negative than the measured ones.", "r2SCAN": {"vacuum_step_hafnia_less_silica_eV": -2.304, "slab_gap_eV": 0.456, "highest_filled_state_shares": {"O": 0.94, "Si": 0.01, "Hf": 0.0, "Yb": 0.04, "Tc": 0.0}, "lowest_empty_state_shares": {"O": 0.36, "Si": 0.0, "Hf": 0.04, "Yb": 0.01, "Tc": 0.59}, "threshold_shift_V": 0.482, "largest_force_left_eV_per_angstrom": 0.244, "dopants": {"Tc": {"effective_coordination_number": 3.91, "oxygen_bond_angstrom": 1.741, "share_of_its_oxygens_on_Si": 0.0, "share_of_its_oxygens_on_Hf": 0.5}, "Yb": {"effective_coordination_number": 5.49, "oxygen_bond_angstrom": 2.199, "share_of_its_oxygens_on_Si": 0.38, "share_of_its_oxygens_on_Hf": 0.75}}, "Si_O_Si_bridges": 43, "oxygens_on_one_Si": 10, "O_O_bonds": 0}, "structure_from_the_learned_potentials": {"cell_angstrom": [10.5, 10.5, 31.0], "elements": "O O Si O O O O O O Si Si Si Si O O Si O Si O O O Si Si O O Si O O Si O O O O Si O Si Si O O Si O O O O O O O O Si O O O Si O O O O Si Si Si Si O Si Si O O O O O Si O O Hf O O Hf O Hf Hf O O O Hf Hf O O Hf O Hf O Hf O O O Hf O Hf O O O O O Hf O O O O O O O O O O O O O O O O Hf O O Hf Hf O O O Hf O O Hf Hf O O O Hf O O Hf Hf O Hf Hf Hf O Yb O O O O Tc Tc O O O Yb Yb O O O O O O O O Tc Yb O O O O Tc", "tags": "1100100101001000111011101110101010011110011010010110010101100001001110102121212121212111222222121111122122221112111121111112112222112222122121221111111111111111111111111111", "positions_angstrom": [[0.907, 2.542, 10.687], [4.535, 8.49, 10.058], [0.344, 5.976, 6.363], [9.718, 9.804, 5.551], [3.912, 2.559, 10.58], [4.152, 6.838, 8.05], [7.251, 0.693, 5.435], [9.414, 4.392, 11.461], [0.529, 8.757, 7.67], [7.168, 9.925, 12.686], [0.458, 9.596, 9.042], [3.5, 6.407, 6.622], [5.692, 5.52, 11.965], [6.832, 5.11, 6.913], [0.654, 3.058, 8.094], [5.507, 4.121, 6.781], [7.015, 0.042, 9.85], [9.647, 8.539, 11.396], [8.073, 5.553, 9.363], [6.113, 8.684, 8.055], [1.336, 3.413, 16.323], [5.183, 3.36, 9.907], [8.604, 5.664, 10.929], [4.323, 5.068, 6.166], [0.462, 9.183, 12.17], [1.931, 9.683, 11.597], [5.256, 4.582, 13.23], [5.189, 3.599, 8.289], [0.162, 2.062, 9.37], [5.562, 2.706, 5.909], [7.27, 5.827, 11.848], [8.28, 10.356, 7.639], [7.616, 0.926, 12.061], [6.818, 10.139, 8.322], [4.544, 0.043, 5.519], [3.27, 2.133, 12.047], [5.376, 3.109, 13.967], [5.685, 9.451, 12.218], [9.656, 9.199, 9.902], [5.759, 1.071, 6.072], [3.595, 9.379, 7.67], [4.914, 6.91, 12.18], [6.578, 2.615, 10.29], [9.48, 6.137, 7.292], [6.834, 2.71, 14.345], [8.721, 3.647, 7.643], [3.735, 7.748, 5.66], [1.766, 9.374, 10.0], [0.486, 8.895, 6.036], [9.066, 1.839, 9.845], [9.62, 6.933, 11.161], [1.92, 6.02, 6.84], [4.563, 8.34, 8.474], [4.497, 3.379, 15.384], [1.916, 9.595, 5.591], [5.188, 4.828, 10.592], [0.292, 7.362, 5.466], [4.592, 8.402, 11.672], [7.637, 1.409, 10.5], [8.717, 0.44, 6.167], [3.476, 9.358, 6.041], [0.119, 4.393, 5.884], [10.071, 3.192, 6.878], [10.317, 3.928, 15.84], [9.642, 1.796, 6.166], [0.574, 0.648, 8.666], [3.088, 8.714, 12.167], [2.458, 0.703, 11.937], [6.546, 2.158, 18.002], [8.234, 5.179, 7.78], [8.264, 8.872, 12.116], [5.866, 0.78, 7.669], [6.691, 5.873, 24.038], [8.376, 0.178, 19.85], [4.942, 6.987, 23.747], [1.801, 3.538, 18.354], [6.69, 4.5, 25.51], [4.702, 4.519, 21.388], [1.444, 3.21, 25.138], [6.688, 0.347, 21.881], [3.193, 4.501, 25.509], [2.459, 6.592, 15.091], [8.442, 8.46, 25.134], [3.572, 1.752, 20.389], [1.445, 9.715, 23.551], [6.58, 8.321, 21.514], [8.655, 4.361, 21.431], [3.58, 2.356, 18.381], [3.191, 5.873, 24.035], [3.192, 9.75, 25.51], [10.192, 0.627, 24.034], [10.192, 4.503, 25.511], [3.192, 2.06, 25.565], [6.692, 7.31, 25.563], [10.35, 6.654, 19.789], [1.444, 4.464, 23.554], [8.464, 3.772, 17.933], [8.599, 5.377, 19.554], [1.634, 10.264, 19.986], [3.113, 4.583, 19.86], [10.266, 0.023, 21.875], [8.44, 4.465, 23.555], [8.442, 3.209, 25.137], [3.198, 0.388, 21.923], [10.192, 2.062, 25.562], [3.191, 7.309, 25.56], [4.942, 1.738, 23.747], [10.192, 7.312, 25.562], [3.026, 8.459, 21.771], [4.288, 7.031, 17.486], [4.596, 7.597, 20.031], [8.44, 9.714, 23.55], [10.202, 5.687, 21.811], [9.941, 1.87, 13.338], [2.15, 8.602, 17.168], [4.944, 0.167, 19.9], [8.442, 6.989, 23.746], [0.74, 4.863, 19.599], [3.319, 4.777, 17.396], [5.081, 3.572, 17.362], [3.264, 3.097, 21.918], [8.136, 2.867, 20.093], [6.699, 1.367, 19.815], [6.692, 0.624, 24.037], [1.651, 2.412, 20.145], [2.353, 3.285, 12.854], [10.191, 9.753, 25.503], [1.443, 8.46, 25.134], [4.942, 9.711, 23.553], [1.444, 1.741, 23.747], [8.326, 9.482, 21.46], [1.569, 4.205, 21.44], [4.943, 4.462, 23.552], [6.693, 2.06, 25.563], [6.693, 9.751, 25.509], [4.943, 8.457, 25.136], [3.118, 5.681, 22.003], [8.442, 1.74, 23.746], [3.192, 0.624, 24.038], [0.244, 3.31, 12.456], [1.442, 6.99, 23.745], [4.906, 9.376, 21.449], [10.191, 5.875, 24.038], [4.943, 3.209, 25.136], [5.305, 5.289, 19.424], [2.586, 4.479, 14.917], [8.407, 7.507, 15.682], [10.216, 3.106, 21.714], [7.337, 10.111, 14.244], [2.116, 6.915, 19.169], [1.59, 9.473, 21.491], [2.027, 8.294, 15.512], [10.008, 7.748, 18.029], [8.777, 7.808, 20.472], [8.797, 10.027, 16.709], [8.366, 1.391, 14.583], [6.865, 6.82, 19.96], [6.75, 4.617, 17.295], [0.299, 4.414, 14.348], [6.719, 5.356, 21.761], [0.625, 8.056, 21.153], [9.793, 5.005, 16.951], [10.276, 2.704, 18.402], [3.031, 9.408, 14.747], [4.556, 2.023, 13.064], [8.633, 8.376, 17.081], [10.095, 1.621, 20.176], [0.412, 8.61, 15.099], [7.243, 8.102, 18.098], [5.383, 2.709, 20.644], [9.105, 2.846, 16.043], [3.757, 6.396, 18.929]]}, "structure_after_r2SCAN": {"cell_angstrom": [10.5, 10.5, 31.0], "elements": "O O Si O O O O O O Si Si Si Si O O Si O Si O O O Si Si O O Si O O Si O O O O Si O Si Si O O Si O O O O O O O O Si O O O Si O O O O Si Si Si Si O Si Si O O O O O Si O O Hf O O Hf O Hf Hf O O O Hf Hf O O Hf O Hf O Hf O O O Hf O Hf O O O O O Hf O O O O O O O O O O O O O O O O Hf O O Hf Hf O O O Hf O O Hf Hf O O O Hf O O Hf Hf O Hf Hf Hf O Yb O O O O Tc Tc O O O Yb Yb O O O O O O O O Tc Yb O O O O Tc", "tags": "1100100101001000111011101110101010011110011010010110010101100001001110102121212121212111222222121111122122221112111121111112112222112222122121221111111111111111111111111111", "positions_angstrom": [[1.031, 2.524, 10.617], [4.554, 8.498, 10.06], [0.344, 5.976, 6.363], [9.718, 9.804, 5.551], [3.955, 2.438, 10.446], [4.152, 6.838, 8.05], [7.251, 0.693, 5.435], [9.488, 4.367, 11.386], [0.529, 8.757, 7.67], [7.173, 9.9, 12.688], [0.458, 9.596, 9.042], [3.5, 6.407, 6.622], [5.692, 5.478, 11.941], [6.832, 5.11, 6.913], [0.654, 3.058, 8.094], [5.507, 4.121, 6.781], [7.029, 0.046, 9.852], [9.647, 8.513, 11.392], [8.06, 5.552, 9.363], [6.113, 8.684, 8.055], [1.687, 3.415, 16.076], [5.216, 3.314, 9.875], [8.616, 5.624, 10.914], [4.323, 5.068, 6.166], [0.475, 9.131, 12.175], [1.943, 9.616, 11.581], [5.187, 4.547, 13.222], [5.189, 3.599, 8.289], [0.192, 2.061, 9.352], [5.562, 2.706, 5.909], [7.283, 5.698, 11.86], [8.28, 10.356, 7.639], [7.673, 0.9, 12.062], [6.818, 10.139, 8.322], [4.544, 0.043, 5.519], [3.361, 2.03, 11.92], [5.484, 3.01, 13.803], [5.687, 9.429, 12.24], [9.659, 9.205, 9.915], [5.759, 1.071, 6.072], [3.595, 9.379, 7.67], [4.953, 6.882, 12.161], [6.633, 2.627, 10.297], [9.48, 6.137, 7.292], [6.975, 2.758, 14.192], [8.721, 3.647, 7.643], [3.735, 7.748, 5.66], [1.766, 9.332, 9.988], [0.486, 8.895, 6.036], [9.113, 1.842, 9.87], [9.601, 6.91, 11.158], [1.92, 6.02, 6.84], [4.563, 8.34, 8.474], [4.619, 3.13, 15.216], [1.916, 9.595, 5.591], [5.143, 4.761, 10.61], [0.292, 7.362, 5.466], [4.608, 8.376, 11.665], [7.678, 1.404, 10.493], [8.717, 0.44, 6.167], [3.476, 9.358, 6.041], [0.119, 4.393, 5.884], [10.071, 3.192, 6.878], [10.646, 3.913, 15.647], [9.642, 1.796, 6.166], [0.574, 0.648, 8.666], [3.088, 8.627, 12.152], [2.517, 0.626, 11.897], [6.918, 1.787, 17.632], [8.234, 5.179, 7.78], [8.27, 8.847, 12.131], [5.866, 0.78, 7.669], [7.098, 5.496, 23.678], [8.767, -0.148, 19.514], [5.349, 6.61, 23.387], [2.18, 3.206, 18.06], [7.097, 4.123, 25.15], [5.086, 4.137, 21.071], [1.851, 2.832, 24.778], [7.1, 0.05, 21.533], [3.6, 4.123, 25.148], [2.718, 6.552, 14.952], [8.85, 8.083, 24.774], [3.952, 1.41, 20.042], [1.852, 9.338, 23.191], [6.996, 8.041, 21.226], [9.045, 4.011, 21.104], [3.944, 2.031, 18.03], [3.598, 5.496, 23.675], [3.599, 9.373, 25.15], [10.599, 0.25, 23.674], [10.599, 4.126, 25.15], [3.599, 1.682, 25.204], [7.099, 6.932, 25.202], [10.653, 6.269, 19.376], [1.851, 4.087, 23.194], [8.792, 3.505, 17.683], [8.95, 5.058, 19.278], [2.097, 9.833, 19.638], [3.491, 4.13, 19.578], [10.728, -0.342, 21.507], [8.847, 4.088, 23.195], [8.85, 2.832, 24.777], [3.588, 0.006, 21.558], [10.599, 1.684, 25.202], [3.598, 6.932, 25.2], [5.349, 1.361, 23.387], [10.599, 6.935, 25.202], [3.387, 8.1, 21.488], [4.616, 6.844, 17.225], [5.023, 7.366, 19.753], [8.848, 9.337, 23.19], [10.593, 5.324, 21.476], [10.115, 1.871, 13.151], [2.413, 8.43, 17.107], [5.342, -0.142, 19.565], [8.849, 6.612, 23.386], [1.143, 4.532, 19.284], [3.783, 4.568, 17.232], [5.432, 3.187, 17.065], [3.656, 2.703, 21.597], [8.506, 2.538, 19.745], [7.078, 1.025, 19.444], [7.099, 0.247, 23.677], [2.026, 2.016, 19.801], [2.509, 3.226, 12.72], [10.598, 9.376, 25.143], [1.85, 8.082, 24.774], [5.349, 9.334, 23.193], [1.851, 1.364, 23.387], [8.688, 9.162, 21.117], [1.958, 3.833, 21.103], [5.35, 4.085, 23.192], [7.1, 1.682, 25.203], [7.1, 9.373, 25.149], [5.35, 8.08, 24.776], [3.518, 5.313, 21.658], [8.849, 1.363, 23.386], [3.599, 0.247, 23.678], [0.384, 3.342, 12.324], [1.849, 6.612, 23.385], [5.274, 9.02, 21.057], [10.598, 5.498, 23.678], [5.35, 2.831, 24.776], [5.655, 5.058, 19.226], [2.885, 4.454, 14.578], [8.572, 7.264, 15.443], [10.6, 2.752, 21.35], [7.357, 10.155, 14.241], [2.534, 6.574, 18.934], [1.959, 9.067, 21.149], [2.148, 8.176, 15.466], [10.324, 7.495, 17.779], [9.199, 7.461, 20.233], [9.024, 9.781, 16.524], [8.511, 1.408, 14.341], [7.218, 6.533, 19.71], [7.046, 4.301, 17.141], [0.579, 4.463, 14.171], [7.124, 5.007, 21.463], [1.029, 7.695, 20.741], [10.111, 4.881, 16.852], [10.662, 2.421, 18.072], [2.911, 9.433, 14.663], [4.72, 1.934, 12.86], [8.939, 8.12, 16.812], [10.471, 1.293, 19.798], [0.463, 8.288, 15.219], [7.618, 7.823, 17.915], [5.765, 2.391, 20.224], [9.427, 2.814, 15.775], [4.139, 6.054, 18.604]]}, "run_times": ["melt and quench of 2 cells with the learned potential PET-MAD, 64 runs (172 atoms): 3,918 to 6,129 s each on 4 vCPUs (AMD EPYC).", "r²SCAN relaxation in VASP, 125 runs (172 atoms): 1,512 to 23,569 s each on 16 vCPUs (AMD EPYC, Intel Xeon).", "HSE06 single point in VASP, 4 runs (172 atoms): 1,584 to 2,868 s each on 16 vCPUs (AMD EPYC).", "r²SCAN relaxation in VASP, with no result as it passed its time limit, 2 runs: 24,004 s each on 16 vCPUs (AMD EPYC)."]}